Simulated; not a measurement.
{"formula": "VSiO3", "space_group": "C2/c", "property": "surface energy and band edges", "of": {"face": "(0 0 1)", "termination": "O, with 2 O at 0.28 Å beneath it as cut"}, "method": {"name": "r²SCAN+U (U = 1 eV on V) on a slab, with HSE06 for the band edges that are marked so", "program": "dft"}, "notes": ["The cut breaks 9.3 V–O (2.11 to 2.13 Å) and 4.6 Si–O (1.67 Å) bonds per nm², for the two new faces together.", "With a U, the d or f electrons at a face may have several states, and no other was sought.", "The slab is bare and stoichiometric. A learned potential (PET-OMat) chose its cut and starting positions, from which r²SCAN+U relaxed it, with its middle held.", "The remaining notes are on the crystal's structure and ground state.", "In our tests on oxides, the gap in r²SCAN with a U missed measured ones by 0.5 eV on average, and was about as often too wide as too narrow.", "r²SCAN+U can choose the wrong magnetic order, or give one to a crystal that really has none."], "caution": "Some of these results are doubtful; see the notes after them.", "values": {"surface_energy_J_per_m2": null, "ionisation_energy_eV": null, "electron_affinity_eV": null}, "structure": {"cell": {"a": 9.578, "b": 8.985, "c": 4.973, "beta": 100.28}, "sites": [["V", "4e", 0, 0.0936, 0.25], ["V", "4e", 0, 0.7263, 0.25], ["Si", "8f", 0.2007, 0.4103, 0.2916], ["O", "8f", 0.1248, 0.2679, 0.1453], ["O", "8f", 0.1272, 0.0928, 0.6483], ["O", "8f", 0.1475, 0.4434, 0.5891]], "relaxed_in": "r²SCAN+U (U = 1 eV on V)", "starting_structure": "a calculated one from the Materials Project", "slab": {"atoms": 100, "thickness_A": 24.5, "surface_cell": {"a": 6.57, "b": 6.57, "gamma": 93.7}}}, "ground_state": {"method": "r²SCAN+U", "program": "dft", "energy_above_hull_meV_per_atom": 19, "magnetic_order": "antiferromagnetic"}, "notes_on_the_results": {"notes": ["The slab, or the cell that it's set against, may not have kept the crystal's state of spins and orbitals, since the slab has under a quarter of that cell's gap. So its figures are unreliable, and none is given as a value."], "on_the_method": {"known_error": "None applies, since it gives no value."}}, "run_times": {"this_property": ["The learned potential PET-OMat, first guess at the structure, which DFT may not use (20 atoms): 7 s on 4 vCPUs (AMD EPYC).", "The learned potential PET-OMat, screening and relaxations of candidate slabs, 4 runs: from 75 s (at most 96 atoms, 1 face) to 10 min (at most 96 atoms, 12 faces) on 16 vCPUs (AMD EPYC), summing to 21 min.", "r²SCAN+U relaxation in a fixed cell, 6 runs (spin-polarised, cell with vacuum): from 52 s (40 atoms, 12 k-points, 5 steps) to 3.3 min (100 atoms, 16 k-points, 6 steps) on 16 vCPUs (AMD EPYC), summing to 8.7 min.", "r²SCAN+U single point, 12 runs (spin-polarised): from 15 s (20 atoms, 80 k-points) to 6.1 min (100 atoms, 25 k-points, cell with vacuum) on 16 vCPUs (AMD EPYC), summing to 16 min.", "r²SCAN+U single point with band energies, 3 runs (spin-polarised, cell with vacuum): from 2.6 min (60 atoms, 20 k-points, bands at 29 k-points) to 7.9 min (100 atoms, 25 k-points, bands at 20 k-points) on 16 vCPUs (AMD EPYC), summing to 14 min.", "r²SCAN+U single point with band energies (20 atoms, 45 k-points, bands at 1 k-point, spin-polarised): 27 s on 4 vCPUs (AMD EPYC).", "HSE06 single point with band energies (20 atoms, 45 k-points, bands at 2 k-points, spin-polarised): 66 s on 16 vCPUs (AMD EPYC).", "HSE06 single point, 3 runs (spin-polarised, cell with vacuum): from 1.7 min (40 atoms, 6 k-points) to 4.7 min (60 atoms, 9 k-points) on 16 vCPUs (AMD EPYC), summing to 9.9 min.", "Together these used 19 vCPU-hours.", "These runs were for 3 cuts of its faces together."]}}